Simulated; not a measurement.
{"formula": "Ag", "space_group": "Fm-3m", "property": "orbital make-up of the electronic states", "method": {"name": "r²SCAN, with Löwdin's projections of the states", "program": "our DFT code", "known_error": "In our tests on 61 crystals, our DFT code and VASP agreed within 0.05 eV on a centre and 1 point on a share nine times in ten, but another choice of orbitals often changes a share by 10 to 60% of itself, and typically moves a centre by 0.1 eV, or by 0.3 for an early metal's d and 0.7 for a metal's p."}, "notes": ["Our DFT code projects the states on free atoms' orbitals, made orthogonal by Löwdin's method, and our own script averages over energy, so counts and shares are approximate.", "A shell's centre is the mean energy of the middle 80% of its filled states, over all its element's atoms, and its marks are the means around their 10% and 90% points. Its count includes its share of the bonds, so a formally empty shell has one too.", "Energies are from the Fermi level, and states are counted down to −12 eV. A shell may have gaps between its marks, so its centre is a mean and needn't be a level. Weight in a distant band can pull a mark far out, and the centre too.", "Densities of states are of both spins, and are converged to about 5%, except beside narrow peaks and in dips. Those at the Fermi level are averaged over about 0.1 eV, so beside a steep edge they take in its tail."], "caution": "Some of these results are doubtful; see the notes after them.", "structure": {"cell": {"a": 4.105}, "sites": [["Ag", "4a", 0, 0, 0]], "relaxed_in": "r²SCAN", "starting_structure": "a measured one from the Crystallography Open Database"}, "values": {"filled_shells": {"Ag 4d": {"electrons_per_atom": 9.9, "centre_eV": -4.76, "lower_mark_eV": -6.2, "upper_mark_eV": -3.4}}, "states_at_the_fermi_level_per_eV_per_atom": 0.26, "mean_states_per_eV_per_atom_in_ranges_from_the_fermi_level": {"−1.5 to 0 eV": 0.23, "−0.3 to 0 eV": 0.26, "0 to 0.3 eV": 0.26, "0 to 1.5 eV": 0.25}, "shares_at_the_fermi_level_percent": {"Ag 4d": 14, "the rest": 86}, "states_at_the_fermi_level_per_eV_per_atom_of_its_element": {"Ag 4d": 0.037}}, "ground_state": {"method": "r²SCAN", "program": "our DFT code", "energy_above_hull_meV_per_atom": 0, "magnetic_order": "none"}, "notes_on_the_results": {"notes": ["Within 1.5 eV of the Fermi level the density of states, per eV and atom and averaged over about 0.1 eV, is highest (0.26) at −0.10 eV. Within 1.5 eV of the Fermi level it is lowest (0.21) at the lower end of that range.", "The rest of the states lies in shells that aren't named, such as most elements' outer s, or in no orbital, as between the atoms. At the Fermi level it is so large that the named shells are a poor description. Most metals' empty p shells aren't projected on, so their neighbours' counts and shares take in part of that weight."]}, "run_times": {"this_property": ["Our DFT code, r²SCAN single point with density of states (1 atom, 15×15×15 k-mesh, 28×28×28 k-mesh for the density of states): 3 s on 4 vCPUs (AMD EPYC)."]}}